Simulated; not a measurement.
{"defect": "interstitial C", "place": "5.4 Å into the 4H-SiC from interface 2, the C face, (000-1), of 4H-SiC under SiO₂", "stack": "SiO₂ on the polar faces of 4H-SiC (model 3)", "series": ["interstitial C in a stack of SiO₂ on the polar faces of 4H-SiC (model 3), by its depth at interface 2, the C face, (000-1), of 4H-SiC under SiO₂"], "model": "The clean cell has 280 atoms and is 11.1 × 11.1 Å in the plane. It repeats 15 Å of 4H-SiC and 12 Å of amorphous SiO₂, with no vacuum. In the plane the 4H-SiC has r²SCAN's lattice constant (a = 3.078 Å). The film is one small, fully bonded network of about 2.2 g/cm³, which stands in for the glass. Interface 1 has 11 Si–O bonds to the film, with one C adatom on a hollow between three Si (the H3 site). Interface 2 has six C–Si and three C–O bonds to the film. The cell is one of 48 networks that were annealed by switching bonds under a model of springs, with eight H atoms on chosen sorts of site. The learned potential PET-MAD relaxed the lowest, and r²SCAN chose among eight for a low energy, a clean gap, a small field in the channel and a usual density. The cell was aged until 47 anneals and pushes with PET-MAD proposed nothing that r²SCAN put 0.01 eV lower. r²SCAN then relaxed its atoms and its period. A real interface has many local structures, and this is only one.", "method": "Plane-wave PAW DFT in our DFT code, with waves that fade out about a cutoff of 510 eV and end at 561, the one k-point (¼, ¼, ¼) and 0.01 eV of Gaussian smearing. The meta-GGA r²SCAN and the screened hybrid HSE06 each relaxed all the atoms, at a fixed lattice. The learned potential PET-MAD, which knows no charge, relaxed 70 starts near this site and proposed 28 forms. Rough neutral single points, and then the relaxed states' orbitals, suggested which charges could be stable with the Fermi level between about -0.2 and 3.4 eV on HSE06's scale below. No charge past ±4 was tried, nor past ±2 in a cell that differs from the clean one only by an O atom or an added H. r²SCAN relaxed the likeliest forms, and some that were built by rule, with the charge +4, +3, +2, +1, 0, −1 or −2. In each charge that it held, it also relaxed any new form among the lowest two that another learned potential found from those forms and 32 or more distortions. That search had two rounds, whose starts and forms are counted together, repeats included. The second had more and other distortions, and handed up to twice as many forms to r²SCAN. HSE06 relaxed the lowest of them and further starts, with the charge +2, +1, 0, −1 or −2. Each charge's lowest state was then solved again, in every functional, with a free spin and a search for lower electronic states. A charge counts only if it stays at the defect. Its periodic images are removed by this study's own solution of Komsa and Pasquarello's model, with a Gaussian charge and a fitted dipole between layers of calculated permittivity, lined up at the far atoms. As a check, HSE06 relaxed each state again in a cell of twice the area, without that search. A layer's band edges are calculated apart, in the same functional on a k-mesh, and lined up by the potential at its inner atoms. They are the bulk material's, and lack a thin layer's confinement, though a monolayer's are those of the lone sheet. A crystal's have r²SCAN's shift from spin–orbit coupling, which nothing else has, and a glass's lie in the tails of its bands. No energy has vibrations or temperature.", "known_errors": "Against 10 measured levels of dangling bonds at Si and SiC under SiO₂, HSE06 was 0.58 eV off on average (28% of the gap). That failed our check, as it did no better between like cases than predicting no change. On Si its +1/0 levels were on average 0.31 eV too low (28%), and its 0/−1 levels 0.13 eV too high (12%). On SiC those of a C adatom over a second-layer C, which may not be the measured centre, were 2.01 eV too high (62%). On the hollow site, which was tried afterwards, its +1/0 level was 0.43 eV too low (13%), and its 0/−1 level 0.92 eV too high (28%). Against 46 measured levels of main-group defects in bulk crystals, placed in the middle of such stacks' channels, HSE06 gave a value for 43, and was 0.13 eV off on average (7% of the gap). That missed our marks, but beat predicting no change between like cases. Against 24 measured levels of transition metals placed likewise, HSE06 was 0.18 eV off on average (13% of the gap). That passed our check. Against 9 measured levels in insulators, which are less surely assigned, HSE06 gave a value for 7, and was 0.54 eV off on average (8% of the insulator's calculated gap), mostly too low. That missed our marks, but beat predicting no change between like cases. Against 36 measured valence offsets at insulators, HSE06 was 0.73 eV off on average (36% of their size), mostly too low. That missed our marks, but beat predicting no change between like cases. HSE06's isotropic hyperfine couplings were a median of 22% from 9 measured ones. That missed our marks, but beat predicting no change between like cases. This stack's HSE06 barrier for holes from 4H-SiC into amorphous SiO₂, at its (0001) face, is 0.30 eV (11%) under the median of 4 laboratories' measurements, which span 1.1 eV. This stack's HSE06 barrier for electrons from the valence edge of 4H-SiC into amorphous SiO₂, at its (0001) face, is 1.05 eV (18%) under one laboratory's measurement. A 4×4 k-mesh moved r²SCAN's formation energies of seven defects by up to 0.03 eV (about 1%) in a stack on Si that is 12 Å wide, and a Si vacancy's by 0.18 eV (about 5%) in one of 11 Å. The search for forms had one round unless the method says two, and it can miss a lower one, above all in a glass. After one round, a harder search put some charge over 0.1 eV lower in r²SCAN in 18 of 70 random defects, by 0.55 eV on average (19% of those formation energies) and up to 1.3. After two, a third round did so in 8 of 50 others, by 0.47 eV on average (23% of those formation energies) and up to 1.0. A state with fewer than two unpaired electrons had our DFT code's light search for lower electronic states, and its standard one lowered none of 180 such states. In 139 defects, VASP's r²SCAN levels on the same structures differed by 0.02 eV on average (0.8% of the first layer's HSE06 gap).", "notes": ["In HSE06's charge −2 the added atom has displaced one of the stack's own, which leaves C66 as the interstitial. ", "In charge −2 it lies 4.1 Å into the 4H-SiC from interface 2, the C face, (000-1), of 4H-SiC under SiO₂."], "conventions": "Edges, levels and orbitals count from each functional's own valence edge of 4H-SiC, where that layer comes nearest to the defect. A formation energy has the Fermi level there, and exchanges atoms with graphite. A solid element has its r²SCAN structure, a dense k-mesh, and no spin unless it's Cr, Mn, Fe, Co or Ni. Atoms keep their numbers in the clean stack. The near atoms' places count from the defect's centre, with z across the layers. Each is at its periodic image nearest that, so a bond may cross the cell's edge. An IAO charge is an atom's charge in our DFT code's intrinsic atomic orbitals. A distortion includes any shift of whole layers against each other, which so small a cell can exaggerate.", "band_edges_eV": {"HSE06": {"4H-SiC": {"valence": 0.0, "conduction": 3.13}, "amorphous SiO₂": {"valence": -2.71, "conduction": 4.76}}, "HISS": {"4H-SiC": {"valence": 0.0, "conduction": 3.67}, "amorphous SiO₂": {"valence": -3.07, "conduction": 5.47}}, "TASK": {"4H-SiC": {"valence": 0.0, "conduction": 2.96}, "amorphous SiO₂": {"valence": -2.53, "conduction": 5.97}}, "r²SCAN": {"4H-SiC": {"valence": 0.0, "conduction": 2.6}, "amorphous SiO₂": {"valence": -2.29, "conduction": 4.08}}, "G₀W₀ from HSE06, in the bulk crystal, on HSE06's scale, with no like correction to the defect's levels": {"known_error": "G₀W₀'s edges aren't shown to be better than the hybrids'. It has no vertex terms or vibrations, its gap of Si is 1.41 eV, or 26% over the 1.12 measured at room temperature, and a start from r²SCAN made seven crystals' gaps 6 to 15% narrower.", "4H-SiC": {"valence": -0.68, "conduction": 3.01}}}, "lowest held charges as the Fermi level rises through the gap of 4H-SiC": {"HSE06": ["+2", "+1", "0", "−1", "−2"], "HISS": ["+2", "+1", "0", "−1", "−2"], "TASK": ["+2", "+1", "0", "−1", "−2"], "r²SCAN": ["+2", "+1", "0", "−1", "−2"]}, "charge_transition_levels": [{"charges": "+2/+1", "eV": {"HSE06": 0.78, "HISS": 0.91, "TASK": 0.67, "r²SCAN": 0.45}, "against 4H-SiC": {"in the gap": ["HSE06", "HISS", "TASK", "r²SCAN"]}, "in_HSE06": {"both_charges_can_be_the_lowest": true, "mass_weighted_distortion_angstrom_root_u": 1.2, "from the edges of 4H-SiC, eV": {"over_valence": 0.78, "under_conduction": 2.36}, "from the edges of amorphous SiO₂, eV": {"over_valence": 3.49, "under_conduction": 3.98}, "at the fixed atoms of charge +2": {"vertical_level_eV": 1.31, "relaxation_energy_eV": 0.54}, "at the fixed atoms of charge +1": {"vertical_level_eV": 0.24, "relaxation_energy_eV": 0.54}, "eV in a cell of twice the area": 0.75}}, {"charges": "+1/0", "eV": {"HSE06": 1.53, "HISS": 1.7, "TASK": 1.33, "r²SCAN": 1.14}, "against 4H-SiC": {"in the gap": ["HSE06", "HISS", "TASK", "r²SCAN"]}, "in_HSE06": {"both_charges_can_be_the_lowest": true, "mass_weighted_distortion_angstrom_root_u": 1.3, "from the edges of 4H-SiC, eV": {"over_valence": 1.53, "under_conduction": 1.61}, "from the edges of amorphous SiO₂, eV": {"over_valence": 4.24, "under_conduction": 3.23}, "at the fixed atoms of charge +1": {"vertical_level_eV": 2.07, "relaxation_energy_eV": 0.54}, "at the fixed atoms of charge 0": {"vertical_level_eV": 1.02, "relaxation_energy_eV": 0.51}, "eV in a cell of twice the area": 1.53}}, {"charges": "0/−1", "eV": {"HSE06": 2.67, "HISS": 3.14, "TASK": 2.47, "r²SCAN": 2.37}, "against 4H-SiC": {"in the gap": ["HSE06", "HISS", "TASK", "r²SCAN"]}, "in_HSE06": {"both_charges_can_be_the_lowest": true, "mass_weighted_distortion_angstrom_root_u": 2.1, "note": "The two charges differ in their bonds, so the distortion and any relaxation energy include that rebonding, which may have a barrier.", "from the edges of 4H-SiC, eV": {"over_valence": 2.67, "under_conduction": 0.47}, "from the edges of amorphous SiO₂, eV": {"over_valence": 5.38, "under_conduction": 2.09}, "at the fixed atoms of charge 0": {"vertical_level_eV": 3.21, "relaxation_energy_eV": 0.54}, "at the fixed atoms of charge −1": {"vertical_level_eV": 1.87, "relaxation_energy_eV": 0.79}, "eV in a cell of twice the area": 2.67}}, {"charges": "−1/−2", "eV": {"HSE06": 2.98, "HISS": 3.39, "TASK": 2.59, "r²SCAN": 2.6}, "against 4H-SiC": {"in the gap": ["HSE06", "HISS", "TASK", "r²SCAN"]}, "in_HSE06": {"both_charges_can_be_the_lowest": true, "note": "The two charges differ in their bonds, so the distortion and any relaxation energy include that rebonding, which may have a barrier.", "from the edges of 4H-SiC, eV": {"over_valence": 2.98, "under_conduction": 0.15}, "from the edges of amorphous SiO₂, eV": {"over_valence": 5.69, "under_conduction": 1.78}, "at the fixed atoms of charge −1": {"vertical_level_eV": 3.7, "relaxation_energy_eV": 0.72}, "at the fixed atoms of charge −2": {"vertical_level_eV": 2.24, "relaxation_energy_eV": 0.74}, "eV in a cell of twice the area": 2.88}}], "U = E(q+1) + E(q−1) − 2E(q), in eV, by q": {"+1": {"HSE06": 0.75, "HISS": 0.79, "TASK": 0.66, "r²SCAN": 0.69}, "0": {"HSE06": 1.14, "HISS": 1.44, "TASK": 1.14, "r²SCAN": 1.23}, "−1": {"HSE06": 0.31, "HISS": 0.25, "TASK": 0.13, "r²SCAN": 0.24}}, "charge_states": [{"charge": "+2", "formation_energy_eV": {"HSE06": 4.16, "HISS": 3.86, "r²SCAN": 4.7}, "in_HSE06": {"net_spin_moment_mu_B": 0, "atoms": [{"atom": "C281", "bonds_angstrom": {"C66": 1.251, "Si51": 1.875, "Si80": 1.921}, "bond_angles_degrees": [106.6, 120.1, 133.1], "iao_charge": -0.29}, {"atom": "Si51", "bonds_angstrom": {"C35": 1.827, "C33": 1.842, "C36": 1.843, "C281": 1.875}, "bond_angles_degrees": [95.3, 104.5, 105.0, 113.3, 116.8, 118.1], "iao_charge": 1.09, "iao_charge_in_the_clean_stack": 1.05}, {"atom": "C66", "bonds_angstrom": {"C281": 1.251, "Si81": 1.872, "Si78": 1.896}, "bond_angles_degrees": [107.4, 114.2, 138.1], "iao_charge": -0.28, "iao_charge_in_the_clean_stack": -1.07}, {"atom": "Si80", "bonds_angstrom": {"C63": 1.836, "C68": 1.837, "C95": 1.855, "C281": 1.921}, "bond_angles_degrees": [94.4, 95.3, 113.9, 116.0, 116.1, 116.5], "iao_charge": 1.11, "iao_charge_in_the_clean_stack": 1.07}], "new_bonds_angstrom": {"Si51–C281": 1.88, "C66–C281": 1.25, "Si80–C281": 1.92}, "broken_bonds_angstrom": {"Si51–C66": 2.73, "C66–Si80": 2.58}, "largest_move_of_a_host_atom_angstrom": {"within 5 Å": 0.67, "beyond": 0.1}, "localised_orbitals": [{"eV": 1.21, "spin": "both", "filling": 0.0, "share_on_the_near_atoms": 0.79, "largest_shares": {"C281": 0.4, "C66": 0.12}}, {"eV": 1.41, "spin": "both", "filling": 0.0, "share_on_the_near_atoms": 0.76, "largest_shares": {"C66": 0.4, "C281": 0.13, "Si80": 0.06}}], "included_correction_for_periodic_images_eV": 0.32, "near_atoms_angstrom": {"C281": [-0.11, 0.07, 0.01], "C66": [-0.75, 0.77, 0.82], "Si80": [1.07, -1.03, 1.06], "Si51": [-0.33, 0.31, -1.83], "C35": [0.95, -0.9, -2.32], "Si78": [-2.38, -0.12, 1.18], "C68": [2.62, -0.35, 0.34], "C63": [0.48, -2.61, 0.35], "Si81": [0.06, 2.42, 1.22], "C36": [0.05, 2.09, -2.13], "C33": [-2.09, -0.12, -2.15], "Si48": [0.48, -2.59, -1.59], "Si53": [2.61, -0.36, -1.58], "C73": [-2.52, -1.79, 0.4], "C95": [0.87, -0.82, 2.89], "C69": [1.72, 2.62, 0.41], "Si77": [-1.24, -3.03, 1.04]}}, "change of HSE06's formation energy in a cell of twice the area, eV": 0.03, "higher_forms_without_the_electronic_search": {"r²SCAN": [{"eV_higher": 0.07, "net_spin_moment_mu_B": 0, "new_bonds_angstrom": {"Si51–C281": 1.88, "C66–C281": 1.26, "Si78–C281": 1.91}, "broken_bonds_angstrom": {"Si51–C66": 2.72, "C66–Si78": 2.59}}, {"eV_higher": 0.15, "net_spin_moment_mu_B": 0, "new_bonds_angstrom": {"Si52–C281": 1.88, "C67–C281": 1.26, "Si81–C281": 1.88}, "broken_bonds_angstrom": {"Si52–C67": 2.67, "C67–Si81": 2.64}}, {"eV_higher": 1.73, "net_spin_moment_mu_B": 0, "new_bonds_angstrom": {"Si51–C281": 2.17, "Si59–C281": 2.17, "C66–C281": 1.52, "C74–C281": 1.53, "Si78–C281": 2.05}}, {"eV_higher": 1.79, "net_spin_moment_mu_B": 0, "new_bonds_angstrom": {"Si52–C281": 2.08, "Si59–C281": 2.18, "C67–C281": 1.53, "C74–C281": 1.52, "Si90–C281": 2.05}}]}}, {"charge": "+1", "formation_energy_eV": {"HSE06": 4.94, "HISS": 4.77, "r²SCAN": 5.15}, "in_HSE06": {"net_spin_moment_mu_B": 1, "atoms": [{"atom": "C281", "bonds_angstrom": {"C66": 1.303, "Si51": 1.818, "Si80": 1.839}, "bond_angles_degrees": [109.0, 115.3, 135.5], "iao_charge": -0.51}, {"atom": "Si51", "bonds_angstrom": {"C281": 1.818, "C35": 1.842, "C33": 1.849, "C36": 1.867}, "bond_angles_degrees": [95.1, 106.6, 108.9, 111.2, 114.4, 118.7], "iao_charge": 1.09, "iao_charge_in_the_clean_stack": 1.05}, {"atom": "C66", "bonds_angstrom": {"C281": 1.303, "Si78": 1.828, "Si81": 1.829}, "bond_angles_degrees": [109.0, 113.6, 137.4], "iao_charge": -0.39, "iao_charge_in_the_clean_stack": -1.07}, {"atom": "Si80", "bonds_angstrom": {"C68": 1.833, "C281": 1.839, "C63": 1.856, "C95": 1.882}, "bond_angles_degrees": [94.4, 99.4, 113.5, 114.9, 115.5, 116.3], "iao_charge": 1.1, "iao_charge_in_the_clean_stack": 1.07}], "new_bonds_angstrom": {"Si51–C281": 1.82, "C66–C281": 1.3, "Si80–C281": 1.84}, "broken_bonds_angstrom": {"Si51–C66": 2.65, "C66–Si80": 2.58}, "largest_move_of_a_host_atom_angstrom": {"within 5 Å": 0.66, "beyond": 0.1}, "hirshfeld_spins": {"C281": 0.37, "C66": 0.18, "Si51": 0.06}, "hyperfine_couplings_MHz": [{"atom": "C281", "isotope": "C-13", "isotropic": 29.7, "principal_values": [-20.2, -17.6, 126.9]}, {"atom": "Si81", "isotope": "Si-29", "isotropic": -70.3, "principal_values": [-85.2, -63.1, -62.4]}, {"atom": "Si78", "isotope": "Si-29", "isotropic": -66.5, "principal_values": [-81.4, -59.3, -58.6]}, {"atom": "C66", "isotope": "C-13", "isotropic": -4.4, "principal_values": [-35.8, -23.5, 46.2]}], "localised_orbitals": [{"eV": 0.36, "spin": "up", "filling": 1.0, "share_on_the_near_atoms": 0.78, "largest_shares": {"C281": 0.33, "C66": 0.19}}, {"eV": 1.92, "spin": "up", "filling": 0.0, "share_on_the_near_atoms": 0.76, "largest_shares": {"C66": 0.34, "C281": 0.18}}, {"eV": 2.14, "spin": "down", "filling": 0.0, "share_on_the_near_atoms": 0.75, "largest_shares": {"C66": 0.39, "C281": 0.12}}, {"eV": 2.4, "spin": "down", "filling": 0.0, "share_on_the_near_atoms": 0.77, "largest_shares": {"C281": 0.38, "C66": 0.1}}], "included_correction_for_periodic_images_eV": 0.08, "near_atoms_angstrom": {"C281": [-0.07, 0.02, 0.0], "C66": [-0.78, 0.77, 0.8], "Si80": [1.1, -0.98, 1.02], "Si51": [-0.35, 0.28, -1.77], "Si78": [-2.37, -0.06, 1.13], "Si81": [0.04, 2.35, 1.23], "C35": [0.96, -0.9, -2.32], "C63": [0.5, -2.61, 0.35], "C68": [2.69, -0.37, 0.34], "C36": [0.04, 2.07, -2.12], "C33": [-2.12, -0.11, -2.16], "Si48": [0.49, -2.59, -1.57], "Si53": [2.61, -0.37, -1.57], "C73": [-2.52, -1.78, 0.4], "C95": [0.88, -0.81, 2.88], "C69": [1.7, 2.6, 0.42], "Si77": [-1.23, -3.01, 1.03]}}, "change of HSE06's formation energy in a cell of twice the area, eV": 0.01, "higher_forms_without_the_electronic_search": {"r²SCAN": [{"eV_higher": 0.07, "net_spin_moment_mu_B": 1, "new_bonds_angstrom": {"Si51–C281": 1.81, "C66–C281": 1.31, "Si78–C281": 1.85}, "broken_bonds_angstrom": {"Si51–C66": 2.68, "C66–Si78": 2.56}}, {"eV_higher": 0.15, "net_spin_moment_mu_B": 1, "new_bonds_angstrom": {"Si52–C281": 1.81, "C67–C281": 1.31, "Si81–C281": 1.82}, "broken_bonds_angstrom": {"Si52–C67": 2.61, "C67–Si81": 2.63}}, {"eV_higher": 1.95, "net_spin_moment_mu_B": 1, "new_bonds_angstrom": {"Si51–C281": 2.09, "Si59–C281": 2.07, "C66–C281": 1.58, "C74–C281": 1.59, "Si78–C281": 1.96}}, {"eV_higher": 2.0, "net_spin_moment_mu_B": 1, "new_bonds_angstrom": {"Si51–C281": 2.17, "Si52–C281": 1.94, "C66–C281": 1.58, "C67–C281": 1.58, "Si81–C281": 1.93}}, {"eV_higher": 2.05, "net_spin_moment_mu_B": 1, "new_bonds_angstrom": {"Si52–C281": 1.98, "Si59–C281": 2.14, "C67–C281": 1.59, "C74–C281": 1.58, "Si90–C281": 1.94}}]}}, {"charge": "0", "formation_energy_eV": {"HSE06": 6.47, "HISS": 6.47, "r²SCAN": 6.3}, "in_HSE06": {"net_spin_moment_mu_B": 2, "atoms": [{"atom": "C281", "bonds_angstrom": {"C66": 1.359, "Si51": 1.775, "Si80": 1.776}, "bond_angles_degrees": [107.9, 114.3, 137.7], "iao_charge": -0.62}, {"atom": "C66", "bonds_angstrom": {"C281": 1.359, "Si81": 1.779, "Si78": 1.782}, "bond_angles_degrees": [110.1, 112.5, 136.5], "iao_charge": -0.64, "iao_charge_in_the_clean_stack": -1.07}, {"atom": "Si51", "bonds_angstrom": {"C281": 1.775, "C35": 1.858, "C36": 1.874, "C33": 1.875}, "bond_angles_degrees": [95.4, 109.3, 109.7, 110.0, 115.3, 116.3], "iao_charge": 1.08, "iao_charge_in_the_clean_stack": 1.05}, {"atom": "Si80", "bonds_angstrom": {"C281": 1.776, "C63": 1.854, "C68": 1.854, "C95": 1.899}, "bond_angles_degrees": [97.8, 98.0, 113.6, 113.6, 115.6, 116.2], "iao_charge": 1.08, "iao_charge_in_the_clean_stack": 1.07}], "new_bonds_angstrom": {"Si51–C281": 1.78, "C66–C281": 1.36, "Si80–C281": 1.78}, "broken_bonds_angstrom": {"Si51–C66": 2.55, "C66–Si80": 2.64}, "largest_move_of_a_host_atom_angstrom": {"within 5 Å": 0.67, "beyond": 0.12}, "hirshfeld_spins": {"C66": 0.54, "C281": 0.54, "Si51": 0.12, "Si80": 0.1}, "hyperfine_couplings_MHz": [{"atom": "C66", "isotope": "C-13", "isotropic": 17.8, "principal_values": [-14.7, -2.3, 70.5]}, {"atom": "C281", "isotope": "C-13", "isotropic": 12.2, "principal_values": [-19.6, -6.3, 62.4]}, {"atom": "Si80", "isotope": "Si-29", "isotropic": -47.4, "principal_values": [-57.5, -42.6, -42.1]}, {"atom": "Si51", "isotope": "Si-29", "isotropic": -44.6, "principal_values": [-51.2, -42.3, -40.1]}], "localised_orbitals": [{"eV": 1.04, "spin": "up", "filling": 1.0, "share_on_the_near_atoms": 0.8, "largest_shares": {"C281": 0.4, "C66": 0.12}}, {"eV": 1.16, "spin": "up", "filling": 1.0, "share_on_the_near_atoms": 0.76, "largest_shares": {"C66": 0.4, "C281": 0.13}}, {"eV": 3.15, "spin": "down", "filling": 0.0, "share_on_the_near_atoms": 0.72, "largest_shares": {"C281": 0.34, "C66": 0.07, "Si51": 0.05}}, {"eV": 3.35, "spin": "down", "filling": 0.0, "share_on_the_near_atoms": 0.63, "largest_shares": {"C66": 0.33, "C281": 0.08}}], "included_correction_for_periodic_images_eV": 0.0, "near_atoms_angstrom": {"C281": [0.0, 0.0, 0.0], "C66": [-0.82, 0.82, 0.71], "Si51": [-0.3, 0.3, -1.72], "Si80": [1.07, -1.01, 0.99], "Si78": [-2.32, -0.04, 1.15], "Si81": [-0.02, 2.34, 1.17], "C35": [0.97, -0.91, -2.33], "C63": [0.52, -2.66, 0.35], "C68": [2.69, -0.39, 0.35], "C36": [0.04, 2.09, -2.13], "C33": [-2.09, -0.1, -2.14], "Si48": [0.5, -2.59, -1.56], "Si53": [2.61, -0.38, -1.56], "C73": [-2.51, -1.77, 0.41], "C95": [0.87, -0.82, 2.87], "C69": [1.69, 2.6, 0.42], "Si77": [-1.22, -3.0, 1.02]}}, "change of HSE06's formation energy in a cell of twice the area, eV": 0.0, "higher_forms_without_the_electronic_search": {"r²SCAN": [{"eV_higher": 0.09, "net_spin_moment_mu_B": 2, "new_bonds_angstrom": {"Si59–C281": 1.78, "C74–C281": 1.36, "Si78–C281": 1.78}, "broken_bonds_angstrom": {"Si59–C74": 2.57, "C74–Si78": 2.64}}, {"eV_higher": 0.13, "net_spin_moment_mu_B": 2, "new_bonds_angstrom": {"Si52–C281": 1.77, "C67–C281": 1.36, "Si81–C281": 1.77}, "broken_bonds_angstrom": {"Si52–C67": 2.52, "C67–Si81": 2.68}}, {"eV_higher": 0.42, "net_spin_moment_mu_B": 0, "new_bonds_angstrom": {"Si51–C281": 1.77, "C66–C281": 1.34, "Si80–C281": 1.78}, "broken_bonds_angstrom": {"Si51–C66": 2.57, "C66–Si80": 2.59}}, {"eV_higher": 0.5, "net_spin_moment_mu_B": 0, "new_bonds_angstrom": {"Si51–C281": 1.77, "C66–C281": 1.34, "Si78–C281": 1.79}, "broken_bonds_angstrom": {"Si51–C66": 2.63, "C66–Si78": 2.55}}, {"eV_higher": 0.59, "net_spin_moment_mu_B": 0, "new_bonds_angstrom": {"Si52–C281": 1.77, "C67–C281": 1.34, "Si81–C281": 1.77}, "broken_bonds_angstrom": {"Si52–C67": 2.5, "C67–Si81": 2.65}}, {"eV_higher": 0.63, "net_spin_moment_mu_B": 0, "new_bonds_angstrom": {"Si59–C281": 1.78, "C74–C281": 1.35, "Si78–C281": 1.78}, "broken_bonds_angstrom": {"Si59–C74": 2.55, "C74–Si78": 2.61}}, {"eV_higher": 0.68, "net_spin_moment_mu_B": 0, "new_bonds_angstrom": {"Si59–C281": 1.96, "C74–C281": 1.35, "Si78–C281": 1.96, "Si90–C281": 1.8}, "broken_bonds_angstrom": {"C74–Si90": 2.83}}]}}, {"charge": "−1", "formation_energy_eV": {"HSE06": 9.14, "HISS": 9.61, "r²SCAN": 8.66}, "in_HSE06": {"net_spin_moment_mu_B": 1, "atoms": [{"atom": "C281", "bonds_angstrom": {"C66": 1.406, "Si80": 1.736, "Si51": 1.77}, "bond_angles_degrees": [84.3, 135.6, 139.4], "iao_charge": -0.68}, {"atom": "C66", "bonds_angstrom": {"C281": 1.406, "Si81": 1.771, "Si78": 1.779}, "bond_angles_degrees": [100.7, 107.9, 126.5], "iao_charge": -0.92, "iao_charge_in_the_clean_stack": -1.07}, {"atom": "Si80", "bonds_angstrom": {"C281": 1.736, "C68": 1.862, "C63": 1.862, "C95": 1.892}, "bond_angles_degrees": [96.2, 99.1, 114.3, 114.6, 114.6, 115.7], "iao_charge": 1.05, "iao_charge_in_the_clean_stack": 1.07}], "new_bonds_angstrom": {"Si51–C281": 1.77, "C66–C281": 1.41, "Si80–C281": 1.74}, "broken_bonds_angstrom": {"C66–Si80": 2.91}, "largest_move_of_a_host_atom_angstrom": {"within 5 Å": 0.81, "beyond": 0.11}, "hirshfeld_spins": {"C281": 0.41, "C66": 0.11, "Si51": 0.06}, "hyperfine_couplings_MHz": [{"atom": "C281", "isotope": "C-13", "isotropic": 41.6, "principal_values": [-11.2, -10.0, 146.1]}, {"atom": "Si78", "isotope": "Si-29", "isotropic": -122.2, "principal_values": [-137.3, -115.4, -114.0]}, {"atom": "Si81", "isotope": "Si-29", "isotropic": -110.4, "principal_values": [-126.3, -102.8, -102.2]}, {"atom": "Si80", "isotope": "Si-29", "isotropic": 30.9, "principal_values": [29.9, 30.4, 32.3]}], "localised_orbitals": [{"eV": 1.76, "spin": "up", "filling": 1.0, "share_on_the_near_atoms": 0.8, "largest_shares": {"C281": 0.35, "C66": 0.16, "Si81": 0.05}}, {"eV": 1.88, "spin": "up", "filling": 1.0, "share_on_the_near_atoms": 0.76, "largest_shares": {"C66": 0.31, "C281": 0.17, "Si51": 0.06, "C35": 0.05}}, {"eV": 1.97, "spin": "down", "filling": 1.0, "share_on_the_near_atoms": 0.75, "largest_shares": {"C66": 0.34, "C281": 0.12, "Si51": 0.06, "C35": 0.06}}, {"eV": 3.68, "spin": "down", "filling": 0.0, "share_on_the_near_atoms": 0.68, "largest_shares": {"C281": 0.31, "C66": 0.07, "Si51": 0.05}}], "included_correction_for_periodic_images_eV": 0.09, "near_atoms_angstrom": {"C281": [-0.03, -0.05, 0.09], "C66": [-0.95, 0.97, 0.36], "Si51": [-0.35, 0.33, -1.6], "Si80": [1.07, -1.01, 1.04], "Si78": [-2.28, 0.03, 1.07], "Si81": [-0.08, 2.31, 1.12], "C35": [0.95, -0.89, -2.32], "C68": [2.68, -0.39, 0.36], "C63": [0.52, -2.66, 0.37], "C36": [0.06, 2.09, -2.13], "C33": [-2.1, -0.11, -2.14], "Si48": [0.49, -2.56, -1.55], "Si53": [2.59, -0.37, -1.56], "C73": [-2.51, -1.74, 0.41], "C69": [1.67, 2.6, 0.41], "C95": [0.89, -0.84, 2.92], "Si77": [-1.23, -2.98, 1.02]}}, "change of HSE06's formation energy in a cell of twice the area, eV": 0.01, "higher_forms_without_the_electronic_search": {"HSE06": [{"eV_higher": 0.12, "net_spin_moment_mu_B": 1, "new_bonds_angstrom": {"Si51–C281": 1.91, "Si59–C66": 1.84, "C66–C74": 1.42, "C66–Si88": 2.08, "Si78–C281": 1.87, "Si80–C281": 1.86, "Si81–C281": 1.88}, "broken_bonds_angstrom": {"Si51–C66": 3.36, "C66–Si80": 4.46, "C66–Si81": 3.78, "C74–Si78": 2.88}}], "r²SCAN": [{"eV_higher": 0.13, "net_spin_moment_mu_B": 1, "new_bonds_angstrom": {"Si51–C281": 1.92, "Si59–C66": 1.78, "C66–C74": 1.41, "Si78–C281": 1.86, "Si80–C281": 1.84, "Si81–C281": 1.89}, "broken_bonds_angstrom": {"Si51–C66": 3.13, "C66–Si80": 4.34, "C66–Si81": 3.47, "C74–Si78": 2.92}}, {"eV_higher": 0.17, "net_spin_moment_mu_B": 1, "new_bonds_angstrom": {"Si51–C281": 1.91, "Si52–C66": 1.76, "C66–C67": 1.41, "Si78–C281": 1.88, "Si80–C281": 1.83, "Si81–C281": 1.86}, "broken_bonds_angstrom": {"Si51–C66": 3.07, "C66–Si78": 3.28, "C66–Si80": 4.27, "C67–Si81": 2.93}}, {"eV_higher": 0.25, "net_spin_moment_mu_B": 1, "new_bonds_angstrom": {"C36–C66": 1.43, "Si51–C281": 1.89, "Si52–C66": 1.94, "Si78–C281": 1.81, "Si80–C281": 1.8, "Si81–C281": 1.94}, "broken_bonds_angstrom": {"C36–Si51": 2.82, "C66–Si78": 3.58, "C66–Si80": 3.72}}, {"eV_higher": 0.34, "net_spin_moment_mu_B": 1, "new_bonds_angstrom": {"C66–C281": 1.4, "Si80–C281": 1.76, "Si81–C281": 1.75}, "broken_bonds_angstrom": {"C66–Si80": 2.56, "C66–Si81": 2.64}}]}}, {"charge": "−2", "formation_energy_eV": {"HSE06": 12.12, "HISS": 13.0, "r²SCAN": 11.27}, "in_HSE06": {"net_spin_moment_mu_B": 0, "atoms": [{"atom": "C281", "bonds_angstrom": {"Si80": 1.795, "Si78": 1.799, "Si51": 1.893, "Si81": 1.933}, "bond_angles_degrees": [95.4, 105.6, 106.4, 112.7, 112.8, 120.3], "iao_charge": -1.07}, {"atom": "C36", "bonds_angstrom": {"C66": 1.485, "Si21": 1.781, "Si54": 1.804, "Si52": 1.877}, "bond_angles_degrees": [68.0, 84.0, 112.7, 122.9, 123.0, 126.1], "iao_charge": -0.93, "iao_charge_in_the_clean_stack": -1.07}, {"atom": "Si51", "bonds_angstrom": {"C66": 1.699, "C33": 1.858, "C35": 1.884, "C281": 1.893}, "bond_angles_degrees": [84.4, 109.3, 112.6, 113.2, 116.6, 117.1], "iao_charge": 1.04, "iao_charge_in_the_clean_stack": 1.05}, {"atom": "C66", "bonds_angstrom": {"C36": 1.485, "Si51": 1.699, "Si52": 1.907, "Si81": 1.925}, "bond_angles_degrees": [65.8, 89.9, 102.5, 125.8, 129.9, 135.5], "iao_charge": -0.99, "iao_charge_in_the_clean_stack": -1.07}, {"atom": "Si78", "bonds_angstrom": {"C281": 1.799, "C93": 1.878, "C73": 1.883, "C74": 1.89}, "bond_angles_degrees": [105.3, 106.9, 109.6, 110.0, 112.3, 112.7], "iao_charge": 1.08, "iao_charge_in_the_clean_stack": 1.07}, {"atom": "Si80", "bonds_angstrom": {"C281": 1.795, "C95": 1.88, "C63": 1.882, "C68": 1.898}, "bond_angles_degrees": [105.5, 106.5, 109.2, 110.8, 111.9, 112.8], "iao_charge": 1.08, "iao_charge_in_the_clean_stack": 1.07}], "new_bonds_angstrom": {"C36–C66": 1.48, "Si51–C281": 1.89, "Si52–C66": 1.91, "Si78–C281": 1.8, "Si80–C281": 1.8, "Si81–C281": 1.93}, "broken_bonds_angstrom": {"C36–Si51": 2.84, "C66–Si78": 3.6, "C66–Si80": 3.69}, "largest_move_of_a_host_atom_angstrom": {"within 5 Å": 2.16, "beyond": 0.31}, "localised_orbitals": [{"eV": 1.73, "spin": "both", "filling": 1.0, "share_on_the_near_atoms": 0.45, "largest_shares": {"C66": 0.22, "C36": 0.19, "Si51": 0.07, "C67": 0.04}}, {"eV": 2.38, "spin": "both", "filling": 1.0, "share_on_the_near_atoms": 0.45, "largest_shares": {"C66": 0.3, "C36": 0.15, "Si52": 0.06}}], "included_correction_for_periodic_images_eV": 0.3, "near_atoms_angstrom": {"C281": [-0.45, 0.17, 0.55], "Si51": [-0.5, 0.07, -1.33], "Si80": [0.89, -0.91, 1.08], "Si81": [0.02, 2.04, 0.63], "C66": [-0.17, 1.73, -1.26], "Si78": [-2.13, -0.15, 1.1], "C35": [0.88, -0.9, -2.18], "C68": [2.57, -0.35, 0.39], "C63": [0.48, -2.61, 0.39], "Si53": [2.54, -0.33, -1.51], "C33": [-2.16, -0.19, -2.11], "Si48": [0.47, -2.6, -1.52], "C73": [-2.56, -1.85, 0.42], "C95": [0.9, -0.87, 2.96], "C69": [1.81, 2.66, 0.36], "Si77": [-1.25, -3.05, 1.04], "C36": [0.21, 2.6, -2.41], "C74": [-3.35, 1.13, 0.43], "Si54": [1.8, 2.71, -1.55], "C93": [-2.11, -0.1, 2.98], "Si52": [-1.2, 3.33, -1.41], "Si21": [0.07, 2.18, -4.13]}}, "change of HSE06's formation energy in a cell of twice the area, eV": -0.09, "higher_forms_without_the_electronic_search": {"r²SCAN": [{"eV_higher": 0.21, "net_spin_moment_mu_B": 0, "new_bonds_angstrom": {"Si51–C281": 1.83, "C66–C281": 1.5, "Si78–C281": 1.9, "Si80–C281": 1.72}, "broken_bonds_angstrom": {"C66–Si80": 2.9}}, {"eV_higher": 0.28, "net_spin_moment_mu_B": 0, "new_bonds_angstrom": {"Si51–C281": 1.89, "Si52–C66": 1.82, "C66–C67": 1.5, "C66–Si90": 1.89, "Si78–C281": 1.89, "Si80–C281": 1.81, "Si81–C281": 1.87}, "broken_bonds_angstrom": {"Si51–C66": 2.97, "C66–Si78": 2.83, "C66–Si80": 4.18, "C67–Si81": 2.9}}]}}], "to_add_to_HSE06's_formation_energies_eV": {"with C from 4H-SiC that is in equilibrium with the element Si": 0.55}, "charges_tried_and_not_held": {"r²SCAN": {"+4": "a hole lay in the stack's own filled states, wholly or in part"}}, "agreement_of_the_functionals": {"formation_energies_of_one_sign": "5 of 5"}, "run_times": ["r²SCAN relaxation in our DFT code, 53 runs (280 to 281 atoms): 40 to 2,242 s each on 16 vCPUs (AMD EPYC, AMD EPYC 9755, Intel Xeon, Intel Xeon 6975P-C, Intel Xeon Platinum 8488C).", "search of the defect's forms with the learned potential PET-MAD, 2 runs (281 atoms): 448 to 451 s each on 16 vCPUs (Intel Xeon).", "r²SCAN single point with a search for lower states in our DFT code, 7 runs (280 to 281 atoms): 90 to 403 s each on 16 vCPUs (AMD EPYC, AMD EPYC 9755, Intel Xeon).", "r²SCAN rough single points on the proposed forms in our DFT code, 6 runs (281 atoms): 68 to 323 s each on 16 vCPUs (AMD EPYC, Intel Xeon).", "relaxations with a learned potential, and not DFT, 10 runs (281 atoms): 7 to 21 s each on one shared H100.", "HSE06 relaxation in our DFT code (280 atoms): 263 s on 16 vCPUs (AMD EPYC).", "HSE06 single point with a search for lower states in our DFT code (280 atoms): 31 s on one H200.", "HSE06 relaxation in our DFT code, 11 runs (281 to 561 atoms): 16 to 81 s each on one H100.", "HSE06 single point with a search for lower states in our DFT code, 13 runs (281 atoms): 471 to 2,599 s each on 32 vCPUs (AMD EPYC, Intel Xeon).", "HISS single point with a search for lower states in our DFT code, 5 runs (281 atoms): 554 to 1,378 s each on 32 vCPUs (AMD EPYC, Intel Xeon).", "HISS single point with a search for lower states in our DFT code (280 atoms): 70 s on one H200.", "TASK single point with a search for lower states in our DFT code, 6 runs (280 to 281 atoms): 89 to 574 s each on 16 vCPUs (AMD EPYC, Intel Xeon, Intel Xeon 6975P-C).", "HSE06 relaxation in our DFT code (560 atoms): 70 s on one H200."]}